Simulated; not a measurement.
{"series": "added H (4/3 for each (1×1) cell), on bare (110) faces of the class: compound semiconductor", "what_changes": "the material, and with it the slab's cell and thickness", "about": "These values are gathered from the members' own records, and the series may have further members that aren't given here. A pair of members is compared in the methods that have both. The methods disagree on it if two put it in opposite orders, each by more than any stated margin, and it's otherwise too close to tell if one is within that margin. Signs are counted likewise. A percentage is null where the mean size is within the margin. Agreement between methods doesn't show that they're right.", "quantities": [{"quantity": "the mean energy of 1/2 H₂(g) → H(surface), in eV", "methods_and_checks": ["r²SCAN+rVV10, on the lowest structures that a search on learned potentials and DFT's relaxations found. A mean or a change counts from the starting surface. RPBE, rev-vdW-DF2 and HSE06 are single points on the r²SCAN+rVV10 structures and lattice, and of those only rev-vdW-DF2 has dispersion. The cell keeps the untreated lattice, so a modified layer can be strained. Energies have no zero-point, thermal or spin–orbit terms, and none is a barrier. Against measurements, r²SCAN+rVV10 overbound atoms on metals by a mean 12% of their bonds (28% for halogens), where RPBE erred by 5%, and its shifts of levels were off by 38%. Both missed our marks. No binding energy was checked on a semiconductor."], "members": [{"member": "bare GaAs(110), at 5.9 per nm²", "note": "The added atoms lie on the surface, and break none of its back bonds.", "r²SCAN+rVV10": -0.15, "RPBE": 0.04, "rev-vdW-DF2": -0.05, "HSE06": -0.12}, {"member": "bare InP(110), at 5.4 per nm²", "note": "Back bonds broken in the cell: 0. Added atoms that lie beneath a neighbour: 0. Atoms other than H, N, O, S and halogens that lie over 1.2 Å from the starting places that they best match: 1 In (up to 1.5 Å).", "r²SCAN+rVV10": -0.21, "RPBE": -0.09, "rev-vdW-DF2": -0.17, "HSE06": -0.21}], "agreement": {"margin": 0.03, "all methods": {"on_each_member's_sign": {"agree": 1, "disagree": 1}, "on_each_pair's_order": {"agree": 1, "disagree": 0}}, "RPBE against r²SCAN+rVV10": {"on_each_member's_sign": {"agree": 1, "disagree": 1}, "on_each_pair's_order": {"agree": 1, "disagree": 0}, "mean_difference": 0.155, "mean_absolute_difference_as_percent_of_the_mean_size": 86.1, "mean_absolute_difference_in_changes_between_members_as_percent_of_their_mean_size": 116.7}, "rev-vdW-DF2 against r²SCAN+rVV10": {"on_each_member's_sign": {"agree": 2, "disagree": 0}, "on_each_pair's_order": {"agree": 1, "disagree": 0}, "mean_difference": 0.07, "mean_absolute_difference_as_percent_of_the_mean_size": 38.9, "mean_absolute_difference_in_changes_between_members_as_percent_of_their_mean_size": 100.0}, "HSE06 against r²SCAN+rVV10": {"on_each_member's_sign": {"agree": 2, "disagree": 0}, "on_each_pair's_order": {"agree": 1, "disagree": 0}, "mean_difference": 0.015, "mean_absolute_difference_as_percent_of_the_mean_size": 8.3, "mean_absolute_difference_in_changes_between_members_as_percent_of_their_mean_size": 50.0}}}, {"quantity": "the rise of the vacuum level over the slab's inside, in eV", "methods_and_checks": [{"for": ["bare GaAs(110), at 5.9 per nm²"], "about": "r²SCAN+rVV10, on the lowest structures that a search on learned potentials and DFT's relaxations found. A mean or a change counts from the starting surface. RPBE, rev-vdW-DF2 and HSE06 are single points on the r²SCAN+rVV10 structures and lattice, and of those only rev-vdW-DF2 has dispersion. The cell keeps the untreated lattice, so a modified layer can be strained. Energies have no zero-point, thermal or spin–orbit terms, and none is a barrier. Against measurements, r²SCAN+rVV10 overbound atoms on metals by a mean 12% of their bonds (28% for halogens), where RPBE erred by 5%, and its shifts of levels were off by 38%. Both missed our marks. No binding energy was checked on a semiconductor."}, {"for": ["bare InP(110), at 5.4 per nm²"], "about": "r²SCAN+rVV10, on the lowest structures that a search on learned potentials and DFT's relaxations found. A mean or a change counts from the starting surface. RPBE, rev-vdW-DF2 and HSE06 are single points on the r²SCAN+rVV10 structures and lattice, and of those only rev-vdW-DF2 has dispersion. The cell keeps the untreated lattice, so a modified layer can be strained. Energies have no zero-point, thermal or spin–orbit terms, and none is a barrier. Against measurements, r²SCAN+rVV10 overbound atoms on metals by a mean 12% of their bonds (28% for halogens), where RPBE erred by 5%, and its shifts of levels were off by 38%. Both missed our marks. No binding energy was checked on a semiconductor. A rebuilt layer's shift of levels depends on the structure that its search ended in, which all the methods share. In 76 such layers a second search moved it by a mean 22% (0.24 eV) in r²SCAN+rVV10, and by up to 2 eV, with a change of sign. It moved 78 plain overlayers' shifts by a mean 4%, and seven of those by 0.05 to 0.5 eV."}], "members": [{"member": "bare GaAs(110), at 5.9 per nm²", "r²SCAN+rVV10": -0.16, "RPBE": -0.08, "rev-vdW-DF2": -0.11, "HSE06": -0.13}, {"member": "bare InP(110), at 5.4 per nm²", "r²SCAN+rVV10": -0.3, "RPBE": -0.27, "rev-vdW-DF2": -0.29, "HSE06": -0.28}], "agreement": {"margin": 0.03, "all methods": {"on_each_member's_sign": {"agree": 2, "disagree": 0}, "on_each_pair's_order": {"agree": 1, "disagree": 0}}, "RPBE against r²SCAN+rVV10": {"on_each_member's_sign": {"agree": 2, "disagree": 0}, "on_each_pair's_order": {"agree": 1, "disagree": 0}, "mean_difference": 0.055, "mean_absolute_difference_as_percent_of_the_mean_size": 23.9, "mean_absolute_difference_in_changes_between_members_as_percent_of_their_mean_size": 35.7}, "rev-vdW-DF2 against r²SCAN+rVV10": {"on_each_member's_sign": {"agree": 2, "disagree": 0}, "on_each_pair's_order": {"agree": 1, "disagree": 0}, "mean_difference": 0.03, "mean_absolute_difference_as_percent_of_the_mean_size": 13.0, "mean_absolute_difference_in_changes_between_members_as_percent_of_their_mean_size": 28.6}, "HSE06 against r²SCAN+rVV10": {"on_each_member's_sign": {"agree": 2, "disagree": 0}, "on_each_pair's_order": {"agree": 1, "disagree": 0}, "mean_difference": 0.025, "mean_absolute_difference_as_percent_of_the_mean_size": 10.9, "mean_absolute_difference_in_changes_between_members_as_percent_of_their_mean_size": 7.1}}}]}